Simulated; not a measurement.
{"formula": "Cu8Fe2O5(PO4)4", "space_group": "C2/m", "property": "orbital make-up of the electronic states", "method": {"name": "r²SCAN+U (U = 3 eV on Cu and 2.5 eV on Fe), with Löwdin's projections of the states", "program": "our DFT code", "known_error": "In our tests on eleven compounds of Cr to Ni, VASP's U, which acts on other orbitals than our DFT code's, gave the d states 1 to 9 points more of the valence edge, in one made the lowest empty state another band's, and moved the d states' centre up by up to 0.4 eV and the anion's p down by up to 0.6 in the five where those were compared, while another choice of orbitals often changes a share by 10 to 60% of itself."}, "notes": ["Our DFT code projects the states on free atoms' orbitals, made orthogonal by Löwdin's method, and our own script averages over energy, so counts and shares are approximate.", "A shell's centre is the mean energy of the middle 80% of its filled states, over all its element's atoms, and its marks are the means around their 10% and 90% points. Its count includes its share of the bonds, so a formally empty shell has one too.", "What a shell has below the lowest energy that is counted, as in the 2s bands of N, O and F, is left out, so its count can be short.", "Energies are from the valence-band top, and states are counted down to −12 eV. A shell may have gaps between its marks, so its centre is a mean and needn't be a level. Weight in a distant band can pull a mark far out, and the centre too.", "The U lowers the filled states of the shell that it acts on and raises the empty ones, so these figures depend on its size.", "The shares of the highest filled and the lowest empty state are means over any states that are degenerate with them. Those within 0.3 eV can differ, since a flatter band nearby can outweigh that state.", "The rest of the states lies in shells that aren't named, such as most elements' outer s, or in no orbital, as between the atoms. Most metals' empty p shells aren't projected on, so their neighbours' counts and shares take in part of that weight.", "The remaining notes are on the crystal's structure and ground state.", "In our tests on ten oxides and oxychlorides of divalent Cu, the gap in r²SCAN with a U missed measured ones by 0.4 eV on average, and was from 1.0 too narrow to 0.4 too wide.", "r²SCAN+U can choose the wrong magnetic order, or give one to a crystal that really has none.", "Where Cu is beyond divalent, the gap and the moments can be false: r²SCAN with a U gave both to LaCuO₃, whose films are paramagnetic metals (Wang et al., arXiv:2504.07369, 2025)."], "caution": "The crystal's structure or ground state is in some doubt; see the notes after the results.", "structure": {"cell": {"a": 15.983, "b": 5.965, "c": 9.584, "beta": 114.37}, "sites": [["Cu", "4i", 0.0306, 0, 0.817], ["Cu", "4i", 0.1301, 0, 0.1334], ["Cu", "8j", 0.1144, 0.2446, 0.4464], ["Fe", "4e", 0.25, 0.25, 0], ["P", "4i", 0.2701, 0, 0.7222], ["P", "4i", 0.4173, 0, 0.2922], ["O", "2a", 0, 0, 0], ["O", "4i", 0.1013, 0, 0.3071], ["O", "4i", 0.1603, 0, 0.9491], ["O", "4i", 0.1696, 0, 0.6011], ["O", "4i", 0.3393, 0, 0.6511], ["O", "4i", 0.3401, 0, 0.1251], ["O", "4i", 0.3741, 0, 0.4121], ["O", "8j", 0.0266, 0.2862, 0.6854], ["O", "8j", 0.2163, 0.2897, 0.1777]], "relaxed_in": "r²SCAN+U (U = 3 eV on Cu and 2.5 eV on Fe)", "starting_structure": "a calculated one from the Materials Project"}, "values": {"filled_shells": {"Cu 3d": {"electrons_per_atom": 9.2, "centre_eV": -3.58, "lower_mark_eV": -5.9, "upper_mark_eV": -1.6}, "Fe 3d": {"electrons_per_atom": 5.6, "centre_eV": -6.66, "lower_mark_eV": -8.3, "upper_mark_eV": -2.8}, "P 3p": {"electrons_per_atom": 1.0, "centre_eV": -6.25, "lower_mark_eV": -7.8, "upper_mark_eV": -3.1}, "O 2p": {"electrons_per_atom": 5.1, "centre_eV": -3.89, "lower_mark_eV": -7.5, "upper_mark_eV": -1.2}}, "shares_within_0.3_eV_of_the_valence_band_top_percent": {"O 2p": 71, "Cu 3d": 26, "the rest": 3}, "shares_within_0.3_eV_of_the_conduction_band_bottom_percent": {"Cu 3d": 52, "Fe 3d": 28, "O 2p": 13, "P 3p": 1, "the rest": 6}, "shares_of_the_highest_filled_state_percent": {"O 2p": 72, "Cu 3d": 26, "the rest": 2}, "shares_of_the_lowest_empty_state_percent": {"Fe 3d": 93, "O 2p": 4, "Cu 3d": 1, "the rest": 2}}, "ground_state": {"method": "r²SCAN+U", "program": "our DFT code", "energy_above_hull_meV_per_atom": 16, "magnetic_order": "antiferromagnetic"}, "notes_on_the_results": {"notes": ["The remaining notes are on the crystal's structure and ground state.", "The electrons with a U may settle in several states, and this is the lowest that a search found in this cell."]}, "run_times": {"this_property": ["Our DFT code, r²SCAN+U single point with density of states (70 atoms, 5×5×5 k-mesh, 10×10×10 k-mesh for the density of states, spin-polarised): 21 min on 32 vCPUs (AMD EPYC)."]}}